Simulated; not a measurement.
{"formula": "BaPd2In2Ga", "space_group": "P4/mmm", "property": "electric field gradients and quadrupole couplings", "method": {"name": "r²SCAN", "program": "our DFT code", "known_error": "In our tests on 74 crystals, 83 quadrupole couplings of various elements lay typically 10% from the measured ones, and within 25% four times in five, though small ones can be far off."}, "notes": ["The gradients are for atoms at rest. Vzz is the tensor's principal value of largest size. A coupling is the size of eQVzz/h, for the isotope's tabulated quadrupole moment Q (Stone, IAEA, INDC(NDS)-0833, 2021).", "Spin–orbit coupling is left out, which can move the gradients at and beside In. In our tests it moved some heavy elements' by next to nothing, and Bi's in Bi₂Se₃ by over half.", "The gradient at Pd is what is left of large parts that cancel. In our repeats of gradients over 0.3 × 10²¹ V/m² that passed our other checks, our DFT code's and VASP's sizes differed by over a quarter at 3 of 36 sites of Pd and 12 of 55 of Pt."], "caution": "Some of these results are doubtful; see the notes after them.", "values": {"sites": {"Ba": {"Vzz_1e21_V_per_m2": -2.68, "asymmetry": 0.0, "isotope": "137Ba", "quadrupole_coupling_size_MHz": 15.3, "highest_NQR_line_MHz": 7.63}, "Pd": {"Vzz_1e21_V_per_m2": -0.9, "asymmetry": 0.09, "isotope": "105Pd", "quadrupole_coupling_size_MHz": 14.4, "highest_NQR_line_MHz": 4.31}, "In": {"Vzz_1e21_V_per_m2": 0.43, "asymmetry": 0.0, "isotope": "115In", "quadrupole_coupling_size_MHz": 8.03, "highest_NQR_line_MHz": 1.34}, "Ga": {"Vzz_1e21_V_per_m2": 14.5, "asymmetry": 0.0, "Vzz_axis": "along c", "isotope": "69Ga", "quadrupole_coupling_size_MHz": 59.9, "highest_NQR_line_MHz": 29.9}}}, "structure": {"cell": {"a": 4.783, "c": 6.389}, "sites": [["Ba", "1a", 0, 0, 0], ["Pd", "2e", 0, 0.5, 0.5], ["In", "2h", 0.5, 0.5, 0.2558], ["Ga", "1b", 0, 0, 0.5]], "relaxed_in": "r²SCAN", "starting_structure": "a calculated one from the Alexandria database"}, "ground_state": {"method": "r²SCAN", "program": "our DFT code", "energy_above_hull_meV_per_atom": 98, "magnetic_order": "none"}, "notes_on_the_results": {"notes": ["By Löwdin's projections, Ga's p orbital along the axis of Vzz holds 0.58 electrons, and the two across it 0.78 each on average. These counts move charge from anions to cations, so they compare only between sites with like neighbours, and to about 0.03 electron. In our tests an imbalance of under 0.2 electron followed the gradient poorly.", "At Ba, Pd and In, a coarser mesh of k-points may change the gradient by up to a quarter, or by 0.04 × 10²¹ V/m² where it is small."]}, "run_times": {"this_property": ["Our DFT code, r²SCAN single point with electric field gradients (6 atoms, 2,592 k-points): 19 s on 16 vCPUs (Intel Xeon).", "Our DFT code, r²SCAN single point with electric field gradients (6 atoms, 1,280 k-points): 39 s on 4 vCPUs (Intel Xeon).", "Our DFT code, r²SCAN single point (6 atoms, 640 k-points): 31 s on 4 vCPUs (Intel Xeon).", "Together these used 9.7 vCPU-minutes."]}}